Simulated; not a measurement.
{"formula": "Sc2AgAu3", "space_group": "P4mm", "property": "electric field gradients and quadrupole couplings", "method": {"name": "r²SCAN", "program": "dft", "known_error": "These runs use's own PAW data, which differ from the ground state's."}, "notes": ["The gradients are for atoms at rest. Vzz is the tensor's principal value of largest size. A coupling is the size of eQVzz/h, for the isotope's tabulated quadrupole moment Q (Stone, IAEA, INDC(NDS)-0833, 2021). A site's number counts its element's sites in the structure's order.", "Spin–orbit coupling is left out, which can move the gradients at and beside Au. In our tests it moved some heavy elements' by next to nothing, and Bi's in Bi₂Se₃ by over half."], "caution": "Some of these results are doubtful; see the notes after them.", "values": {"sites": {"Sc1": {"Vzz_1e21_V_per_m2": 0.47, "asymmetry": 0.0, "isotope": "45Sc", "quadrupole_coupling_size_MHz": 2.51, "highest_NQR_line_MHz": 0.537}, "Sc2": {"Vzz_1e21_V_per_m2": null}, "Ag": {"Vzz_1e21_V_per_m2": -4.15, "asymmetry": 0.0}, "Au1": {"Vzz_1e21_V_per_m2": -18.8, "asymmetry": 0.0, "Vzz_axis": "along c (along its bonds to Ag and Sc)", "isotope": "197Au", "quadrupole_coupling_size_MHz": 249, "highest_NQR_line_MHz": 125}, "Au2": {"Vzz_1e21_V_per_m2": -16.9, "asymmetry": 0.0, "Vzz_axis": "along c (along its bonds to Au and Sc)", "isotope": "197Au", "quadrupole_coupling_size_MHz": 224, "highest_NQR_line_MHz": 112}, "Au3": {"Vzz_1e21_V_per_m2": -15.1, "asymmetry": 0.0, "Vzz_axis": "along c (along its bonds to Au and Sc)", "isotope": "197Au", "quadrupole_coupling_size_MHz": 199, "highest_NQR_line_MHz": 99.7}}}, "structure": {"cell": {"a": 3.542, "c": 8.785}, "sites": [["Sc", "1a", 0, 0, 0], ["Sc", "1b", 0.5, 0.5, 0.4907], ["Ag", "1a", 0, 0, 0.6667], ["Au", "1a", 0, 0, 0.3397], ["Au", "1b", 0.5, 0.5, 0.1588], ["Au", "1b", 0.5, 0.5, 0.8309]], "relaxed_in": "r²SCAN", "starting_structure": "a calculated one from the Open Quantum Materials Database"}, "ground_state": {"method": "r²SCAN", "program": "dft", "energy_above_hull_meV_per_atom": 0, "magnetic_order": "none"}, "notes_on_the_results": {"notes": ["In 10²¹ V/m², Vzz comes out as −0.12 (asymmetry 0.00) at Sc2. That isn't given as a value, since it changes much with the k-points.", "By Löwdin's projections in the DFT code, Au1's d orbitals hold 9.62 electrons, and dxy + dx²−y² − (dxz + dyz)/2 − dz² is +0.02, with z along the axis of Vzz; Au2's d orbitals hold 9.64 electrons, and dxy + dx²−y² − (dxz + dyz)/2 − dz² is +0.02, with z along the axis of Vzz; Au3's d orbitals hold 9.66 electrons, and dxy + dx²−y² − (dxz + dyz)/2 − dz² is +0.03, with z along the axis of Vzz. These counts move charge from anions to cations, so they compare only between sites with like neighbours, and to about 0.03 electron. A positive imbalance makes Vzz more positive, but uneven p orbitals, which aren't counted, often outweigh it.", "The gradient at Au1, Au2 and Au3 is less sure than the known error says. Those of linear gold(I) were 11 to 38% too small, and those of square-planar gold(III) up to 1.9 mm/s off, most of all where the measured one is near zero.", "At Sc1 and Ag, a coarser mesh of k-points may change the gradient by up to a quarter, or by 0.04 × 10²¹ V/m² where it is small."]}, "run_times": {"this_property": ["r²SCAN single point with electric field gradients (6 atoms, 3,468 k-points): 96 s on 4 vCPUs (Intel Xeon).", "r²SCAN single point with electric field gradients on a coarser k-mesh as a check (6 atoms, 1,620 k-points): 23 s on 4 vCPUs (Intel Xeon).", "r²SCAN single point (6 atoms, 784 k-points): 26 s on 4 vCPUs (AMD EPYC).", "Together these used 9.7 vCPU-minutes."]}}